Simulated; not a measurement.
{"formula": "CsKCa2Bi2", "space_group": "P4mm", "property": "refractive index and optical absorption", "method": {"name": "r²SCAN+rVV10 by independent particles, moved to HSE06's gap, without excitons, local fields, phonons or spin–orbit coupling", "program": "dft", "known_error": "In our tests on 54 crystals with direct gaps over 1.2 eV, it missed the refractive index measured below the gap by 3% on average, while Abbe numbers were about a quarter too high, and absorption near the edge was often only half the measured."}, "notes": ["If p, d or f levels of Bi form a band edge, spin–orbit coupling mixes them, which can shrink the spread between polarisations.", "The onsets share the error of HSE06's gap. In our tests on 56 compounds of Tl, Pb or Bi, HSE06 without spin–orbit coupling missed the measured gap by 0.5 eV on average, and was usually too wide.", "The remaining notes are on the crystal's structure and ground state.", "Without spin–orbit coupling, the gap in r²SCAN+rVV10 of a compound of Pb, Bi or Po can be far wider than the real one, as it is in PbTe and Bi₂Te₃.", "With spin–orbit coupling a gap in r²SCAN+rVV10 is usually too narrow, so it needn't be nearer the real one than the gap without."], "caution": "Some of these results are doubtful; see the notes after them.", "values": {"refractive_index_at_long_wavelengths": 2.62, "electronic_permittivity": 6.88, "refractive_index_at_589_nm": 3.32, "refractive_index_at_589_nm_by_polarisation": {"across c": 3.26, "along c": 3.43}, "birefringence_at_long_wavelengths": 0.024, "birefringence_at_589_nm": 0.172, "abbe_number": null, "onset_of_direct_absorption_at_1_per_μm_eV": 1.73, "onset_above_band_gap_eV": 0.23, "onset_of_direct_absorption_at_10_per_μm_eV": 2.3, "direct_absorption_at_589_nm_per_μm": 4.9, "efficiency_of_an_ideal_solar_cell_0.5_μm_thick_by_direct_absorption_percent": 24.4}, "structure": {"cell": {"a": 5.433, "c": 8.64}, "sites": [["Cs", "1a", 0, 0, 0], ["K", "1b", 0.5, 0.5, 0.2733], ["Ca", "2c", 0.5, 0, 0.6343], ["Bi", "1a", 0, 0, 0.4368], ["Bi", "1b", 0.5, 0.5, 0.8346]], "relaxed_in": "r²SCAN+rVV10", "starting_structure": "a calculated one from the Open Quantum Materials Database"}, "ground_state": {"method": "r²SCAN+rVV10", "program": "dft", "energy_above_hull_meV_per_atom": 14, "magnetic_order": "none"}, "notes_on_the_results": {"notes": ["Every transition is moved up by 0.10 eV, which makes the least direct gap 1.63 eV, as in HSE06. The band gap in HSE06 is 1.50 eV, and without phonons nothing is absorbed between the two.", "The transition across r²SCAN+rVV10's least direct gap, at Γ, is allowed: its Kane energy 2|p|²/m is 2.69 eV, as a mean over polarisations (4.0 across c and 0.00 along c). That is summed over the 2 transitions within about 0.03 eV of the lowest. Another strong transition lies only 0.13 eV higher, and isn't counted.", "Some polarisation reaches 1 per μm at 1.68 eV, and at 1.89 eV all of them do, a spread of 0.21 eV. By axis, it is first reached at 1.68 eV across c and 1.89 eV along c.", "Up to 9 eV, the mean ε₂, smoothed by 0.1 eV, has peaks of 13 at 3.1 eV, 11 at 3.7 eV and 2.3 at 7.7 eV.", "Light of 589 nm lies above the direct gap, so the index there is the real part of a complex one, which we haven't tested and which can change fast with the wavelength. The mean index rises by 0.4679 from 656 to 486 nm, for an Abbe number of 5.0, which doesn't count, since the crystal absorbs at or near those wavelengths.", "Sunlight (AM1.5G) offers 28.9 mA/cm² above the band gap of 1.50 eV, of which a film 500 nm thick on a mirror, with no reflection at its front, absorbs 22.2 by direct transitions. With only the radiative loss of a perfect absorber with that gap, a film's efficiency would be 24.4%.", "Spin–orbit coupling, which is left out, narrows the least direct gap by 0.45 eV, and may move the onsets by as much. The absorption at 589 nm could then be much stronger. A solar cell's efficiency could be far from this one."]}, "run_times": {"this_property": ["HSE06 single point with band energies (6 atoms, 64 k-points, bands at 1 k-point): 9 s on 16 vCPUs (AMD EPYC).", "r²SCAN+rVV10 single point with independent-particle optics (6 atoms, 64 k-points, 87 bands, k·p interpolation between the k-points): 56 s on 4 vCPUs (Intel Xeon).", "r²SCAN+rVV10 single point with independent-particle optics (6 atoms, 64 k-points, 1 k-point for the optics, 25 empty bands): 31 s on 4 vCPUs (Intel Xeon).", "Together these used 8.2 vCPU-minutes."]}}